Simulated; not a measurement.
{"film": "amorphous In–Ga–Zn oxide (In:Ga:Zn = 3:1:2)", "defect": "one added H", "method": "Plane-wave PAW DFT in VASP 6.6.1, with the potentials In_d, Ga_d_GW, Zn, O and H, at 450 eV, in a periodic amorphous cell of about 72 metal atoms, made self-consistent at the one k-point (¼, ¼, ¼). Each run begins with a rough one in PBEsol, which in a charged cell gives a BRMIX warning, as it starts from neutral atoms. Every run is a single point at a structure that r²SCAN relaxed in our DFT code, in a cell that a learned potential had quenched. A defect's structure is a minimum from a search about one site. It needn't be the lowest there, nor its charge the stable one. The cell has one defect for about 100 O, and a uniform background cancels any charge. Its O are matched to the perfect film's by the least movement, which also names any vacant site, and a distance from the defect is from the nearest of that site and its H. r²SCAN and LAK are meta-GGAs, and HSE06 is a screened hybrid. A shift is a core electron's binding energy, as XPS sees it, less its element's mean in the perfect cell. An initial-state shift has no hole, and is that of the depth of r²SCAN's 1s level, for the metals too. A shift with the hole comes from the cost in total energy of taking an electron from one atom's O 1s, In 3d, Ga 2p or Zn 2p shell and out of the cell, while the valence electrons relax, without spin, and the atoms and the other core electrons are held. That cost less the 1s level's depth is set against its mean over eight O, or two atoms of that metal, drawn at random from the perfect cell, and the difference is added to the initial-state shift. A defect's cell is aligned with the perfect one on the levels of the half of the atoms that lie furthest from the defect. The atoms described are any hydroxyl's O, the nearest metal to any H on metal and, where electrons are trapped, the nearby metal or pair of metals whose spheres gain most s electrons in r²SCAN. Beside an H, those must also match the metals that hold the electrons in our DFT code. If that leaves no O or no metal, the most changed one is added, which is that within 4 Å whose 1s level the defect moves most, up or down. In, Ga and Zn count as bonded to O within 2.65, 2.35 and 2.5 Å, and to H within 2.45, 2.2 and 2.25, and H to O within 1.3.", "film's_making": "The film is modelled by 7 cubic, periodic and stoichiometric cells of 168 atoms, with no surface and no hydrogen of their own. A learned potential cooled each from a melt, at 10 K/ps from 1,900 to 700 K, at no pressure. 1 more of this film's cells was dropped for beginning to crystallise. r²SCAN relaxed the cells to zero pressure, though a cube keeps a shear stress of about 1 GPa, and aged them: it put a vacancy (neutral, and +2) or a proton at each O, or a hydride beside each metal atom, relaxed, undid that and relaxed again, and kept any form that was over 0.04 eV lower with no O–O or metal–metal bond. A wider search can still find lower ones. A sputtered or ALD film isn't made so, and its structure may differ.", "known_errors": "An initial-state shift can have the wrong sign beside a defect: in our first 450 or so defects, r²SCAN's hole added 0.4 to 1.0 eV at a hydroxyl, and took 0.3 to 1.0 eV from a metal with trapped electrons, 0.2 ± 0.1 from a hydride's metal and 0.1 ± 0.2 from an O beside a vacancy. Beside a charged defect that was alone, with no free carriers, the shifts would be roughly 0.2 eV higher for each positive charge and lower for each negative one, which can be 100% of them, and that isn't added. The few drawn atoms leave the zero of the shifts with a hole unsure by about 0.04 eV, or 8% of a shift of 0.5 eV. In five defects' cells, a cutoff of 600 eV or four k-points moved r²SCAN's shifts by at most 0.01 eV, or 2% of their mean size. Between gases, such shifts were within about 5% of those of PySCF with all electrons, though each metal had only two or three gases. No larger cell was tried, and no second code has repeated a film.", "lab_check": "Against hydroxyls' measured O 1s shifts in eight crystalline hydroxides and oxyhydroxides, r²SCAN's were 14% (0.16 eV) off on average, mostly too small, which passes our bar of 25%. LAK's and HSE06's were 12% off. In amorphous InGaZnO₄, ZnGa₂O₄ and ZnAl₂O₄, seven separations of O 1s from a metal's line, less the same in that metal's own oxide, were 92% (0.23 eV) off in r²SCAN, which misses that bar, though the sources themselves scatter by 0.1 to 0.3 eV. The shifts of metal–metal bonds in GaSe and InSe had the right sign and were 33% too small, but are too few for a test. No shift at a vacancy or a hydride was checked.", "series": "XPS shifts: added H atoms in amorphous In–Ga–Zn oxide (In:Ga:Zn = 3:1:2)", "cell": {"name": "cell 1, site 101", "atoms_with_no_defect": "In36 Ga12 Zn24 O96", "side_Å": 12.97, "film's_density_g/cm³": 6.19}, "charge": "−1", "hydrogen_is": "a hydroxyl", "atoms_within_4_Å_of_the_defect_or_described_below,_by_their_numbers_in_this_cell,_xyz_in_Å": "H 168: 0.00 0.00 0.00; O 113: 0.92 0.30 -0.15; O 125: -2.28 -0.06 0.43; In 19: 2.19 -1.44 0.83; O 102: -0.60 -1.95 1.86; In 8: 1.27 2.28 0.93; In 30: 1.19 1.07 -2.33; O 87: -0.79 2.32 1.58; Ga 46: -2.24 1.78 0.59; O 103: -1.96 -0.17 -2.39; Zn 66: -2.24 -0.97 2.16; O 129: 0.99 2.92 -1.22; O 118: 0.72 -0.69 -3.26; Ga 40: -3.17 -0.65 -1.08; O 148: 2.71 -1.83 -1.27; O 95: -2.16 2.62 -1.11; Ga 44: -0.97 -1.45 -3.32; O 153: 1.60 1.83 2.95; In 14: -0.33 1.41 3.68; O 138: 1.68 -3.47 1.00; In 23: -0.45 -3.84 1.01; In 11: 2.48 -0.22 3.51", "about_this_form": ["In r²SCAN this form's highest filled level lies over the conduction edge or within 0.3 eV of it, so in a larger cell the band may take its electrons.", "Its H is bonded as at charge +1, and metals nearby trap the two further electrons. Except in Ga-rich films with no In, such forms nearly always lie over their site's form at +1 in HSE06, even with the Fermi level at the conduction edge."], "atoms": [{"line": "O 1s of atom 113", "is": "a hydroxyl's O", "neighbours_(and_how_many_O_each_metal_has)": "In at 2.29 Å (6 O), In at 2.32 Å (5 O), In at 2.37 Å (4 O); H at 0.977 Å", "from_the_defect_Å": 0.98, "in_the_perfect_film": "In at 2.06 Å (5 O), In at 2.11 Å (5 O), In at 2.14 Å (6 O)", "moved_from_there_Å": 0.19, "initial-state_shift_in_r²SCAN_eV": 1.02, "of_which_the_change_from_the_perfect_film_eV": 1.46, "shift_with_the_hole_eV": {"r²SCAN": 1.5, "LAK": 1.63, "HSE06": 1.47}}, {"line": "In 3d of atom 19", "is": "a metal with a share of the trapped electrons", "neighbours": "O at 2.10, 2.19, 2.20 and 2.37 Å; nearest metal In at 2.96 Å", "from_the_defect_Å": 2.75, "in_the_perfect_film": "O at 2.06, 2.06, 2.10, 2.19 and 2.29 Å; nearest metal In at 3.22 Å", "moved_from_there_Å": 0.74, "s_electrons_gained_in_r²SCAN": 0.12, "initial-state_shift_in_r²SCAN_eV": 0.18, "of_which_the_change_from_the_perfect_film_eV": 0.42, "shift_with_the_hole_eV": {"r²SCAN": -0.52, "LAK": -0.57, "HSE06": -0.62}}, {"line": "In 3d of atom 11", "is": "a metal with a share of the trapped electrons", "neighbours": "O at 2.15, 2.16, 2.23, 2.27 and 2.30 Å; nearest metal In at 2.96 Å", "from_the_defect_Å": 4.3, "in_the_perfect_film": "O at 2.10, 2.10, 2.17, 2.18, 2.20 and 2.25 Å; nearest metal In at 2.97 Å", "moved_from_there_Å": 0.28, "s_electrons_gained_in_r²SCAN": 0.08, "initial-state_shift_in_r²SCAN_eV": -0.23, "of_which_the_change_from_the_perfect_film_eV": 0.28, "shift_with_the_hole_eV": {"r²SCAN": -0.88, "LAK": -0.95, "HSE06": -1.01}}], "other_atoms_within_4_Å": {"columns": "the atom (and its neighbours), its distance from the defect in Å, its initial-state shift in r²SCAN, and the change in that from the perfect film, in eV", "rows": ["O 125 (Ga2Zn) 2.32 0.16 0.24", "O 102 (InZn2, was In2Zn2) 2.76 -0.45 -0.36", "In 8 (6 O) 2.77 -0.05 0.16", "In 30 (5 O) 2.83 0.45 0.34", "O 87 (In2GaZn) 2.92 0.30 -0.07", "Ga 46 (4 O) 2.92 0.00 0.05", "O 103 (Ga2Zn) 3.09 -0.02 -0.14", "Zn 66 (4 O, was 5 O) 3.26 -0.25 0.12", "O 129 (In3Zn) 3.32 0.46 0.30", "O 118 (InGaZn) 3.41 -0.02 0.02", "Ga 40 (4 O) 3.41 -0.34 -0.31", "O 148 (In3) 3.51 -0.02 -0.27", "O 95 (GaZn3) 3.57 0.46 -0.05", "Ga 44 (4 O) 3.75 -0.34 -0.08", "O 153 (In4) 3.82 -0.28 0.02", "In 14 (5 O) 3.96 -0.09 -0.04", "O 138 (In3) 3.98 -0.17 -0.09", "In 23 (5 O) 3.99 -0.41 -0.18"]}, "initial-state_shifts_in_r²SCAN_of_the_cell's_95_O_other_than_a_hydroxyl's": {"mean_change_from_the_perfect_film_of_the_10_within_4_Å_eV": -0.04, "greatest_eV": {"here": 0.84, "at_the_same_sites_in_the_perfect_film": 0.81}, "number_over_+0.8_eV": {"here": 1, "at_the_same_sites_in_the_perfect_film": 1}}, "rough_addition_to_the_shifts_beside_the_defect_if_it_were_alone,_with_no_background_or_free_carriers,_as_a_point_charge_in_the_film's_calculated_static_permittivity_eV": -0.19, "mean_seconds_for_one_hole_on_16_vCPUs,_with_the_last_two_starting_from_r²SCAN's_orbitals": {"the start in PBEsol": 218, "r²SCAN": 356, "LAK": 458, "HSE06": 2339}, "run_times": ["r²SCAN ground state, with core levels and field gradients, in VASP, 2 runs (168 to 169 atoms): 529 to 747 s each on 16 vCPUs (AMD EPYC).", "single points with a core hole in r²SCAN, then LAK, then HSE06, in VASP, 3 runs (169 atoms): 2,608 to 4,518 s each on 16 vCPUs (AMD EPYC, Intel Xeon).", "LAK ground state, with core levels and field gradients, in VASP (169 atoms): 1,051 s on 16 vCPUs (AMD EPYC).", "HSE06 ground state, with core levels and field gradients, in VASP (169 atoms): 3,427 s on 16 vCPUs (AMD EPYC)."]}